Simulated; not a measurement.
{"property": "energy of a planar fault", "host": "GaN", "host_structure": "wurtzite", "fault": "inversion domain boundary of Holt's type on (1 0 -1 0)", "series": ["The inversion domain boundary of Holt's type on (1 0 -1 0) in wurtzite crystals", "Planar faults in wurtzite GaN"], "definition": "The energy is the excess over the perfect crystal, for each unit of the fault's area. The two elements change places across the boundary, so that as built like atoms bond, as many of each. As it relaxed, its two sides moved 0.5 Å sideways from the ideal structure's.", "method": "r²SCAN, with plane waves and PAW, in a periodic cell of 88 atoms with no vacuum, and two boundaries in its 61 Å. The learned potential PET-MAD relaxed 4 shaken starts, and 4 in cells doubled in the plane. r²SCAN relaxed the ideal structure, the potential's lowest and a shake of the best, with the atoms and the cell's third vector free. No atom was added or removed. The plane waves faded out smoothly about a cutoff of 510 eV, with Gaussian smearing of 0.01 eV, and energies are taken to zero width. It was relaxed on 9×5×1 k-points, and its energy is on 14×9×1. The DFT code's search for lower electronic states ran on each final structure, and included magnetic ones. HSE06, PBEsol and LDA repeated it as single points on r²SCAN's structures, at 480, 480 and 480 eV. The structures were scaled by 1.000 for PBEsol and 0.991 for LDA, which brings the pure host to that functional's own volume. HSE06 took the coarser mesh, and its energies add r²SCAN's change from that to the finer one. TASK gave band edges alone. There is no spin–orbit coupling, and no vibration or temperature. Neighbours are listed out to 2.37 Å, or to 1.22 times the nearest one's distance if that is more.", "known_errors": "Boundaries of this sort haven't been checked against measurements. Cells half as long again moved 14 faults' energies by 1.2 mJ/m² (0.5%) on average, and at most by 9 (2.5%). A search with about three times the starts changed none of 19 boundaries drawn at random.", "fault_energy_mJ_per_m2": {"r2SCAN": 3630, "HSE06": 3619, "PBEsol": 3234, "LDA": 3341}, "agreement": "The methods agree on the sign. They span 396, or 11% of their mean size.", "band_edges": {"about": "These are one-electron levels of the repeated cell, with no exciton. Each shift is from the perfect crystal's edge, aligned by the atoms' potentials midway between faults, and a narrowing over the gap means that the bands overlap. r²SCAN looked for the edges at the crystal's valleys and along lines of the plane's zone, and the other functionals took its best k-points, which are in the cell's first two reciprocal vectors. A share is a level's within 4 Å of a fault's middle, where 27% of the atoms lie. A level that the fault binds weakly or repels depends on the faults' spacing. A shift away from the gap comes from the repetition, and a lone fault has none. Against 12 measured falls of an exciton's energy at stacking faults, HSE06's narrowing had a median error of 23% (0.03 eV). It was within 15% for six of seven faults in 4H-SiC and 78% too large for the (4,1) fault, and 31 to 52% too small in GaN, ZnO and GaAs. Other boundaries' levels weren't checked. Cells half as long again moved five narrowings by 0.02 eV (14%) on average, and more than doubled 3C-SiC's, which is polar.", "HSE06": {"perfect_gap_eV": 3.214, "narrowing_eV": 1.301, "last_filled_level": {"shift_eV": 1.221, "share_near_a_fault": 0.93, "k_in_the_plane": [0.125, 0.5]}, "first_empty_level": {"shift_eV": -0.079, "share_near_a_fault": 0.33, "k_in_the_plane": [0.0, 0.0]}}, "r2SCAN": {"perfect_gap_eV": 2.367, "narrowing_eV": 1.152, "last_filled_level": {"shift_eV": 1.066, "share_near_a_fault": 0.93, "k_in_the_plane": [0.125, 0.5]}, "first_empty_level": {"shift_eV": -0.086, "share_near_a_fault": 0.33, "k_in_the_plane": [0.0, 0.0]}}, "TASK": {"perfect_gap_eV": 3.11, "narrowing_eV": 1.286, "last_filled_level": {"shift_eV": 1.164, "share_near_a_fault": 0.93, "k_in_the_plane": [0.125, 0.5]}, "first_empty_level": {"shift_eV": -0.122, "share_near_a_fault": 0.39, "k_in_the_plane": [0.0, 0.0]}}, "agreement_on_the_narrowing": "The methods agree on the sign. They span 0.149, or 12% of their mean size."}, "at_the_fault_r2SCAN": {"energy_for_each_cell_of_the_plane_meV": 3739.9, "area_of_that_cell_ang2": 16.51, "on_the_coarser_mesh_mJ_per_m2": 3630, "expansion_along_the_normal_ang": 0.127, "nearest_inequivalent_atoms": [{"element": "N", "height_ang": -4.71, "neighbours_ang": "1 Ga at 1.925, 2 Ga at 1.940, 1 Ga at 1.949", "bader_charge_e": -1.67}, {"element": "Ga", "height_ang": -4.6, "neighbours_ang": "1 N at 1.949, 1 N at 1.962, 2 N at 1.969", "bader_charge_e": 1.66}, {"element": "Ga", "height_ang": -3.8, "neighbours_ang": "1 N at 1.892, 2 N at 1.940, 1 N at 1.960", "bader_charge_e": 1.67}, {"element": "N", "height_ang": -3.64, "neighbours_ang": "1 Ga at 1.960, 2 Ga at 1.969, 1 Ga at 1.978", "bader_charge_e": -1.65}, {"element": "N", "height_ang": -2.03, "neighbours_ang": "1 Ga at 1.892, 1 Ga at 1.944, 2 Ga at 1.954", "bader_charge_e": -1.66}, {"element": "Ga", "height_ang": -1.77, "neighbours_ang": "1 N at 1.944, 1 N at 1.978, 2 N at 2.006", "bader_charge_e": 1.64}, {"element": "Ga", "height_ang": -1.05, "neighbours_ang": "2 N at 1.954, 1 N at 2.008, 1 Ga at 2.312", "bader_charge_e": 1.12}, {"element": "N", "height_ang": -0.77, "neighbours_ang": "1 N at 1.564, 3 Ga at 2.007", "bader_charge_e": -1.11}]}, "starts_on_the_coarser_mesh_r2SCAN": [{"start": "the ideal structure", "atoms": 88, "energy_mJ_per_m2": 3630, "sideways_move_from_the_ideal_ang": 0.54, "ended": "as the one given"}, {"start": "the potential's lowest", "atoms": 88, "energy_mJ_per_m2": 3630, "sideways_move_from_the_ideal_ang": 0.54}, {"start": "a shake of the best", "atoms": 88, "energy_mJ_per_m2": 3630, "sideways_move_from_the_ideal_ang": 0.54}], "perfect_crystal_r2SCAN": {"space_group": "P6_3mc (186)", "unstrained_cell_to_which_the_indices_refer": {"a_ang": 3.184, "b_ang": 3.184, "c_ang": 5.184, "alpha": 90.0, "beta": 90.0, "gamma": 120.0}, "bulk_modulus_at_fixed_shape_and_sites_GPa": 197, "unstrained_gap_eV": 2.37, "atoms": [{"element": "Ga", "neighbours_ang": "3 N at 1.946, 1 N at 1.953", "bader_charge_e": 1.67}, {"element": "N", "neighbours_ang": "3 Ga at 1.946, 1 Ga at 1.953", "bader_charge_e": -1.67}]}, "structure_r2SCAN": {"space_group": "Pnnm (58)", "cell_ang": [[3.184, 0.0, 0.0], [0.0, 5.184, 0.0], [0.0, 0.0, 60.911]], "atoms_ang": ["Ga 0.000 -0.270 0.791", "N 0.000 2.961 0.782", "Ga 1.592 2.322 1.700", "N 1.592 0.368 1.713", "Ga 1.592 -0.270 3.554", "N 1.592 2.961 3.535", "Ga 0.000 2.323 4.450", "N 0.000 0.368 4.479", "Ga 0.000 -0.270 6.325", "N 0.000 2.962 6.279", "Ga 1.592 2.324 7.191", "N 1.592 0.369 7.260", "Ga 1.592 -0.272 9.114", "N 1.592 2.966 9.007", "Ga 0.000 2.329 9.915", "N 0.000 0.375 10.076", "Ga 0.000 -0.275 11.944", "N 0.000 2.983 11.690", "Ga 1.592 2.417 12.671", "N 1.592 0.428 12.942", "N 1.592 0.210 14.491", "Ga 1.592 3.405 14.762", "N 0.000 2.839 15.743", "Ga 0.000 0.912 15.489", "N 0.000 0.263 17.357", "Ga 0.000 3.493 17.518", "N 1.592 2.856 18.426", "Ga 1.592 0.910 18.319", "N 1.592 0.269 20.173", "Ga 1.592 3.498 20.242", "N 0.000 2.860 21.154", "Ga 0.000 0.908 21.109", "N 0.000 0.269 22.954", "Ga 0.000 3.499 22.983", "N 1.592 2.861 23.899", "Ga 1.592 0.908 23.880", "N 1.592 0.269 25.720", "Ga 1.592 3.500 25.733", "N 0.000 2.861 26.651", "Ga 0.000 0.908 26.642", "N 0.000 0.269 28.481", "Ga 0.000 3.500 28.488", "N 1.592 2.862 29.408", "Ga 1.592 0.908 29.400", "N 1.592 0.269 31.237", "Ga 1.592 3.500 31.247", "N 0.000 2.862 32.168", "Ga 0.000 0.908 32.155", "N 0.000 0.269 33.990", "Ga 0.000 3.500 34.009", "N 1.592 2.861 34.935", "Ga 1.592 0.907 34.906", "N 1.592 0.268 36.735", "Ga 1.592 3.500 36.780", "N 0.000 2.861 37.716", "Ga 0.000 0.906 37.647", "N 0.000 0.264 39.462", "Ga 0.000 3.502 39.570", "N 1.592 2.855 40.531", "Ga 1.592 0.901 40.370", "N 1.592 0.247 42.146", "Ga 1.592 3.504 42.400", "N 0.000 2.802 43.398", "Ga 0.000 0.813 43.127", "Ga 0.000 -0.175 45.217", "N 0.000 3.020 44.946", "Ga 1.592 2.318 45.944", "N 1.592 0.390 46.198", "Ga 1.592 -0.263 47.974", "N 1.592 2.967 47.813", "Ga 0.000 2.320 48.774", "N 0.000 0.373 48.882", "Ga 0.000 -0.268 50.697", "N 0.000 2.961 50.628", "Ga 1.592 2.322 51.564", "N 1.592 0.370 51.609", "Ga 1.592 -0.270 53.438", "N 1.592 2.960 53.409", "Ga 0.000 2.322 54.335", "N 0.000 0.369 54.354", "Ga 0.000 -0.270 56.189", "N 0.000 2.960 56.176", "Ga 1.592 2.322 57.097", "N 1.592 0.369 57.107", "Ga 1.592 -0.270 58.944", "N 1.592 2.960 58.936", "Ga 0.000 2.322 59.856", "N 0.000 0.368 59.863"]}, "run_times": ["r²SCAN relaxation of the perfect crystal, in the DFT code (4 atoms): 12 s on 8 vCPUs (AMD EPYC).", "a search of a boundary's structures on the learned potential PET-MAD (88 atoms): 59 s on 16 vCPUs (Intel Xeon).", "r²SCAN relaxation of a fault, with single points of it and of the perfect crystal, in the DFT code, in which at least one calculation stopped for want of memory (88 atoms): 1,690 s on 16 vCPUs (AMD EPYC).", "HSE06 single points on r²SCAN's structures, in the DFT code (88 atoms): 48 s on one H100.", "PBEsol search for the perfect crystal's volume, in the DFT code (4 atoms): 4 s on 8 vCPUs (AMD EPYC).", "PBEsol single points on r²SCAN's structures, in the DFT code (88 atoms): 42 s on 32 vCPUs (AMD EPYC).", "PBEsol single points on r²SCAN's structures, in the DFT code (88 atoms): 153 s on 16 vCPUs (AMD EPYC).", "LDA search for the perfect crystal's volume, in the DFT code (4 atoms): 4 s on 8 vCPUs (AMD EPYC).", "LDA single points on r²SCAN's structures, in the DFT code (88 atoms): 44 s on 32 vCPUs (AMD EPYC).", "LDA single points on r²SCAN's structures, in the DFT code (88 atoms): 157 s on 16 vCPUs (AMD EPYC).", "TASK single points on r²SCAN's structures, in the DFT code, 2 runs (88 atoms): 106 to 299 s each on 16 vCPUs (AMD EPYC)."]}